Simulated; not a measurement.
{"formula": "Cu3N", "space_group": "Pm-3m", "property": "the gap and the moments in a hybrid functional", "method": {"name": "a hybrid functional, starting from the crystal as relaxed in r²SCAN", "program": "dft", "settings": {"hybrid": "B3LYP"}, "run_in": "B3LYP", "as_run": ["The DFT code calculated the crystal as relaxed in r²SCAN, with no atom moved, in B3LYP, which has 20% exact exchange at every range, with parameters fitted to molecules."], "in_general": "Bands and any moments are made self-consistent in the hybrid from the ground state's magnetic order, with atoms held and without spin–orbit coupling. The less a crystal screens, the more exact exchange it needs. In our tests against 125 nonmagnetic solids' measured gaps, HSE06 was mostly nearer where PBE0 gave under 5 eV, which averaged 0.5 too wide. PBE0 was nearer above. Beyond 6.5 eV both fell short. The DFT code gives the levels and the moments, and our own scripts find the band edges among them."}, "notes": ["The DFT code calculated the crystal as relaxed in r²SCAN, with no atom moved, in B3LYP, which has 20% exact exchange at every range, with parameters fitted to molecules."], "values": {"band_gap_by_B3LYP_in_eV": 1.44}, "structure": {"cell": {"a": 3.788}, "sites": [["Cu", "3c", 0, 0.5, 0.5], ["N", "1b", 0.5, 0.5, 0.5]], "relaxed_in": "r²SCAN", "starting_structure": "a measured one from the Crystallography Open Database"}, "notes_on_the_results": {"notes": ["Band gap (B3LYP): 1.44 eV, indirect, from R to M. The least direct gap is 2.15 eV, at a point near k = (0.5, 0.5, 0.27). r²SCAN's own gap is 0.23 eV, and its least direct gap is 0.81 eV. Here k is in the reciprocal axes of the conventional cell."]}, "run_times": {"this_calculation": ["B3LYP single point (4 atoms, 256 k-points): 9 s on 16 vCPUs (AMD EPYC).", "B3LYP single point with band energies, 3 runs (4 atoms, 256 k-points): from 8 s (bands at 7 k-points) to 12 s (bands at 6 k-points) on 16 vCPUs (AMD EPYC), summing to 29 s.", "Together these used 10 vCPU-minutes."]}}